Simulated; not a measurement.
{"material": "amorphous Ge₁₇Sn₁₄Se₆₉", "nominal_atomic_percent": {"Ge": 17.0, "Se": 69.0, "Sn": 14.0}, "how_its_cells_were_made": "A learned potential (a NEP) cooled 6 melts of about 100 atoms (starting temperature 1200 K) at 0.7 K/ps, under 0.3 GPa, and another, PET-MAD, annealed them. VASP, in r²SCAN+rVV10 without spin, then relaxed each glass's atoms and volume at 0 K. The melts were cooled under a load, which was chosen to bring six trial glasses near their measured densities. So fast a quench leaves more disorder than a real glass has, and the composition may really crystallise or unmix.", "cell": "Number 2 of 6. One cell's values scatter about the glass's.", "atoms_in_the_cell": {"Ge": 17, "Se": 69, "Sn": 14}, "structure": {"method": "A learned potential's quench, last relaxed in r²SCAN+rVV10 by our DFT code.", "cubic_cell_side_angstrom": 14.638, "positions_angstrom": {"Ge": [[1.2, 8.54, 0.28], [3.63, 2.79, 13.81], [8.54, 0.52, 10.76], [11.96, 5.01, 6.18], [8.27, 4.41, 14.57], [8.71, 8.0, 14.12], [11.95, 3.34, 0.23], [13.32, 6.14, 0.77], [14.18, 0.57, 4.09], [0.2, 1.84, 13.17], [7.12, 0.61, 8.07], [2.73, 0.65, 11.19], [5.45, 7.42, 8.79], [11.95, 1.23, 6.18], [8.38, 11.72, 14.22], [6.66, 2.26, 4.95], [7.88, 6.66, 11.63]], "Se": [[10.11, 9.49, 4.62], [7.82, 4.37, 12.23], [12.1, 8.15, 0.46], [7.6, 0.83, 12.9], [11.06, 3.12, 7.35], [6.23, 3.99, 1.22], [1.17, 1.38, 9.53], [1.33, 14.44, 12.9], [10.8, 10.63, 9.22], [0.41, 10.57, 1.21], [1.81, 10.95, 11.39], [4.32, 0.83, 0.32], [2.27, 9.76, 4.53], [9.03, 11.52, 11.96], [1.28, 8.5, 7.97], [11.93, 1.34, 3.8], [10.65, 14.03, 7.0], [3.55, 8.81, 0.23], [10.56, 5.82, 4.4], [14.1, 12.98, 3.26], [0.1, 2.9, 10.99], [6.02, 11.92, 14.41], [8.19, 3.42, 3.58], [9.05, 9.85, 0.88], [4.02, 2.61, 11.52], [0.9, 6.54, 1.48], [3.38, 6.34, 4.95], [12.6, 9.37, 10.07], [12.63, 4.43, 2.26], [12.96, 1.21, 14.51], [7.99, 2.37, 9.37], [13.78, 7.79, 4.13], [4.92, 1.04, 3.8], [4.62, 4.85, 14.39], [4.26, 13.5, 10.95], [6.02, 6.83, 2.56], [5.59, 8.17, 6.58], [12.02, 6.82, 7.73], [1.78, 6.76, 11.77], [3.71, 12.51, 2.26], [14.15, 4.6, 5.27], [1.44, 3.41, 14.43], [12.81, 4.97, 13.37], [9.73, 2.54, 0.24], [11.32, 11.14, 3.47], [2.47, 4.54, 3.72], [13.0, 12.03, 13.39], [0.07, 7.97, 12.85], [9.8, 13.4, 0.47], [1.33, 1.53, 3.0], [0.61, 4.24, 7.33], [13.7, 10.75, 6.42], [9.4, 6.21, 0.91], [4.9, 9.28, 10.17], [8.01, 0.54, 5.87], [9.95, 7.72, 12.11], [10.88, 0.51, 11.13], [3.93, 5.62, 9.19], [7.75, 13.38, 9.4], [13.9, 13.3, 9.54], [6.21, 9.11, 3.29], [6.04, 11.81, 5.72], [5.68, 3.94, 6.27], [14.23, 0.7, 6.48], [6.54, 7.88, 13.16], [7.66, 6.7, 9.27], [8.87, 6.71, 5.82], [2.27, 13.4, 6.19], [4.79, 0.86, 7.82]], "Sn": [[2.28, 6.23, 7.28], [2.39, 8.74, 10.27], [10.83, 13.18, 12.76], [6.96, 5.5, 4.6], [13.93, 11.3, 11.11], [1.8, 12.27, 3.95], [4.01, 10.42, 6.91], [2.65, 2.4, 5.23], [13.02, 9.51, 2.42], [4.75, 13.94, 5.76], [5.49, 14.1, 13.12], [3.93, 9.96, 2.52], [12.2, 8.7, 5.94], [12.3, 12.27, 7.88]]}}, "density": {"method": "The volume that VASP's r²SCAN+rVV10 gave after the learned potential's quench.", "known_error": "It was about 4% under the measured density in 32 chalcogenide glasses and films.", "g_per_cm3": 4.42}, "thermal_conductivity": {"method": "Calculated by the harmonic theory of Allen and Feldman, in r²SCAN+rVV10 without spin, by our plane-wave PAW DFT code. That relaxed the cell's atoms again at its volume, to 0.003 eV/Å, and found its force constants by perturbation theory, at 300 eV and Γ. They were interpolated to 4×4×4 wavevectors, with the long-ranged forces of the Born charges. A mode's diffusivity sums its couplings to the others by the heat flux, and we gave that sum's delta function a Gaussian's standard deviation of 0.38 meV, which is four spacings of the lower half of the modes. The modes have Bose–Einstein statistics, and the structure is frozen at every temperature. Anharmonicity, the long free paths of sound waves, any electrons' heat and a film's interfaces are left out.", "known_error": "It usually reads low, and it failed its check on changes. For about 35 chalcogenide glasses and films at room temperature, it gave a median of about 0.75 of the measured value, and 0.6 to 1.15 for eight in ten. Most bulk selenides read about 0.7, as did Ge₂Sb₂Te₅, the best-measured film, while one laboratory's films and two Te-rich glasses mostly read high. It followed the changes among bulk Ge–Ga–Se glasses, but among like tellurides it did worse than assuming none. Other temperatures are unchecked, and many such glasses soften or crystallise below 600 K.", "at_300_k_w_per_m_k": 0.134, "along_x_y_and_z_at_300_k_w_per_m_k": [0.142, 0.148, 0.113], "by_temperature_w_per_m_k": {"100 K": 0.121, "150 K": 0.129, "200 K": 0.132, "250 K": 0.133, "300 K": 0.134, "400 K": 0.135, "500 K": 0.136, "600 K": 0.136}}, "dielectric_response": {"method": "Perturbation theory in r²SCAN+rVV10 by our DFT code, on one shifted k-point, with the ions' part from the harmonic modes at Γ. One soft mode can dominate that part in a cell.", "known_error": "These weren't checked against measurements, and defect levels in a quenched cell's gap can inflate them. In 99 chalcogenide cells the electronic constant was a median 6% above that of a method in VASP, and the static one 9%.", "electronic_dielectric_constant": 6.43, "static_dielectric_constant": 9.21, "mean_born_charges_e": {"Ge": 2.38, "Se": -1.13, "Sn": 2.68}}, "run_times": ["r²SCAN+rVV10 relaxation, perturbation theory with a field and Allen–Feldman sums in our DFT code (100 atoms): 1,040 s on 16 vCPUs (AMD EPYC)."]}